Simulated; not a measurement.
{"series": "dissociative adsorption, as the site's atoms change (reaction: H₂O(g) → OH* + H*; crystal: Si; face: (001)-2×1; cover of the other sites: H; site: the two atoms of one dimer)", "what_changes": "the site's atoms", "about": "These values are gathered from the members' own records, and the series may have further members that aren't given here. A pair of members is compared in the methods that have both. The methods disagree on it if two put it in opposite orders, each by more than any stated margin, and it's otherwise too close to tell if one is within that margin. Signs are counted likewise. A percentage is null where the mean size is within the margin. Agreement between methods doesn't show that they're right.", "quantities": [{"quantity": "the barrier from the lowest earlier minimum on the surface to the saddle, in eV", "methods_and_checks": ["Plane-wave PAW DFT on slabs in the DFT code, with no zero-point terms. A learned potential proposed the structures, r²SCAN+rVV10 converged them, and any other method is a single point on those. This sort of step missed our check against measurements. Against 3 measured activation energies of hydrides' and HCl's sticking on Si(001) and Ge(001), with zero-point terms added and the lowest of our mechanisms for each, r²SCAN+rVV10 was off by 0.33 eV on average (98% of their mean size), and too low in each. On the same structures the error was 0.26 eV (77%) in HSE06-D3(BJ), 0.21 eV (62%) in rev-vdW-DF2, 0.19 eV (57%) in RPBE. An apparent activation energy of sticking is only a rough measure of the saddle's energy from the gas. RPBE has no dispersion term, so can put a state that dispersion binds, as it does a large adsorbed molecule, far too high. The methods' agreement is therefore also counted without it. A value “on a cluster” is a hybrid's on the slab, corrected to the named method on a cluster that is cut from it, and so isn't independent of that hybrid's."], "members": [{"member": "at the two atoms of one dimer (bare Ge and bare Ge)", "r²SCAN+rVV10": 0.66, "CCSD(T) on a cluster": 0.81, "HSE06-D3(BJ)": 0.8, "rev-vdW-DF2": 0.71, "RPBE": 0.8, "ωB97M-V": 0.88}, {"member": "at the two atoms of one dimer (bare Si and bare Ge)", "r²SCAN+rVV10": 0.33, "CCSD(T) on a cluster": 0.48, "HSE06-D3(BJ)": 0.44, "rev-vdW-DF2": 0.37, "RPBE": 0.43, "ωB97M-V": 0.52}, {"member": "at the two atoms of one dimer (bare Si and bare Si)", "r²SCAN+rVV10": 0.21, "CCSD(T) on a cluster": 0.36, "HSE06-D3(BJ)": 0.29, "rev-vdW-DF2": 0.22, "RPBE": 0.26, "ωB97M-V on a cluster": 0.38}], "agreement": {"margin": 0.03, "all methods but CCSD(T) on a cluster and RPBE and ωB97M-V on a cluster": {"on_each_member's_sign": {"agree": 3, "disagree": 0}, "on_each_pair's_order": {"agree": 3, "disagree": 0}}, "all methods": {"on_each_member's_sign": {"agree": 3, "disagree": 0}, "on_each_pair's_order": {"agree": 3, "disagree": 0}}, "HSE06-D3(BJ) against r²SCAN+rVV10": {"on_each_member's_sign": {"agree": 3, "disagree": 0}, "on_each_pair's_order": {"agree": 3, "disagree": 0}, "mean_difference": 0.11, "mean_absolute_difference_as_percent_of_the_mean_size": 27.5, "mean_absolute_difference_in_changes_between_members_as_percent_of_their_mean_size": 13.3}, "rev-vdW-DF2 against r²SCAN+rVV10": {"on_each_member's_sign": {"agree": 3, "disagree": 0}, "on_each_pair's_order": {"agree": 3, "disagree": 0}, "mean_difference": 0.0333, "mean_absolute_difference_as_percent_of_the_mean_size": 8.3, "mean_absolute_difference_in_changes_between_members_as_percent_of_their_mean_size": 8.9}, "ωB97M-V against r²SCAN+rVV10": {"on_each_member's_sign": {"agree": 2, "disagree": 0}, "on_each_pair's_order": {"agree": 1, "disagree": 0}, "mean_difference": 0.205, "mean_absolute_difference_as_percent_of_the_mean_size": 41.4, "mean_absolute_difference_in_changes_between_members_as_percent_of_their_mean_size": 9.1}, "CCSD(T) on a cluster against r²SCAN+rVV10": {"on_each_member's_sign": {"agree": 3, "disagree": 0}, "on_each_pair's_order": {"agree": 3, "disagree": 0}, "mean_difference": 0.15, "mean_absolute_difference_as_percent_of_the_mean_size": 37.5, "mean_absolute_difference_in_changes_between_members_as_percent_of_their_mean_size": 0.0}, "RPBE against r²SCAN+rVV10": {"on_each_member's_sign": {"agree": 3, "disagree": 0}, "on_each_pair's_order": {"agree": 3, "disagree": 0}, "mean_difference": 0.0967, "mean_absolute_difference_as_percent_of_the_mean_size": 24.2, "mean_absolute_difference_in_changes_between_members_as_percent_of_their_mean_size": 20.0}}}, {"quantity": "the largest rise on the whole way from the reactants to the products, any desorption included, in eV", "methods_and_checks": ["Plane-wave PAW DFT on slabs in the DFT code, with no zero-point terms. A learned potential proposed the structures, r²SCAN+rVV10 converged them, and any other method is a single point on those. This sort of step missed our check against measurements. Against 3 measured activation energies of hydrides' and HCl's sticking on Si(001) and Ge(001), with zero-point terms added and the lowest of our mechanisms for each, r²SCAN+rVV10 was off by 0.33 eV on average (98% of their mean size), and too low in each. On the same structures the error was 0.26 eV (77%) in HSE06-D3(BJ), 0.21 eV (62%) in rev-vdW-DF2, 0.19 eV (57%) in RPBE. An apparent activation energy of sticking is only a rough measure of the saddle's energy from the gas. RPBE has no dispersion term, so can put a state that dispersion binds, as it does a large adsorbed molecule, far too high. The methods' agreement is therefore also counted without it. A value “on a cluster” is a hybrid's on the slab, corrected to the named method on a cluster that is cut from it, and so isn't independent of that hybrid's."], "members": [{"member": "at the two atoms of one dimer (bare Ge and bare Ge)", "r²SCAN+rVV10": 0.66, "CCSD(T) on a cluster": 0.81, "HSE06-D3(BJ)": 0.8, "rev-vdW-DF2": 0.71, "RPBE": 0.8, "ωB97M-V": 0.88}, {"member": "at the two atoms of one dimer (bare Si and bare Ge)", "r²SCAN+rVV10": 0.33, "CCSD(T) on a cluster": 0.48, "HSE06-D3(BJ)": 0.44, "rev-vdW-DF2": 0.37, "RPBE": 0.43, "ωB97M-V": 0.52}, {"member": "at the two atoms of one dimer (bare Si and bare Si)", "r²SCAN+rVV10": 0.21, "CCSD(T) on a cluster": 0.36, "HSE06-D3(BJ)": 0.29, "rev-vdW-DF2": 0.22, "RPBE": 0.26, "ωB97M-V on a cluster": 0.38}], "agreement": {"margin": 0.03, "all methods but CCSD(T) on a cluster and RPBE and ωB97M-V on a cluster": {"on_each_member's_sign": {"agree": 3, "disagree": 0}, "on_each_pair's_order": {"agree": 3, "disagree": 0}}, "all methods": {"on_each_member's_sign": {"agree": 3, "disagree": 0}, "on_each_pair's_order": {"agree": 3, "disagree": 0}}, "HSE06-D3(BJ) against r²SCAN+rVV10": {"on_each_member's_sign": {"agree": 3, "disagree": 0}, "on_each_pair's_order": {"agree": 3, "disagree": 0}, "mean_difference": 0.11, "mean_absolute_difference_as_percent_of_the_mean_size": 27.5, "mean_absolute_difference_in_changes_between_members_as_percent_of_their_mean_size": 13.3}, "rev-vdW-DF2 against r²SCAN+rVV10": {"on_each_member's_sign": {"agree": 3, "disagree": 0}, "on_each_pair's_order": {"agree": 3, "disagree": 0}, "mean_difference": 0.0333, "mean_absolute_difference_as_percent_of_the_mean_size": 8.3, "mean_absolute_difference_in_changes_between_members_as_percent_of_their_mean_size": 8.9}, "ωB97M-V against r²SCAN+rVV10": {"on_each_member's_sign": {"agree": 2, "disagree": 0}, "on_each_pair's_order": {"agree": 1, "disagree": 0}, "mean_difference": 0.205, "mean_absolute_difference_as_percent_of_the_mean_size": 41.4, "mean_absolute_difference_in_changes_between_members_as_percent_of_their_mean_size": 9.1}, "CCSD(T) on a cluster against r²SCAN+rVV10": {"on_each_member's_sign": {"agree": 3, "disagree": 0}, "on_each_pair's_order": {"agree": 3, "disagree": 0}, "mean_difference": 0.15, "mean_absolute_difference_as_percent_of_the_mean_size": 37.5, "mean_absolute_difference_in_changes_between_members_as_percent_of_their_mean_size": 0.0}, "RPBE against r²SCAN+rVV10": {"on_each_member's_sign": {"agree": 3, "disagree": 0}, "on_each_pair's_order": {"agree": 3, "disagree": 0}, "mean_difference": 0.0967, "mean_absolute_difference_as_percent_of_the_mean_size": 24.2, "mean_absolute_difference_in_changes_between_members_as_percent_of_their_mean_size": 20.0}}}, {"quantity": "the saddle's energy from the gas, in eV", "methods_and_checks": ["Plane-wave PAW DFT on slabs in the DFT code, with no zero-point terms. A learned potential proposed the structures, r²SCAN+rVV10 converged them, and any other method is a single point on those. This sort of step missed our check against measurements. Against 3 measured activation energies of hydrides' and HCl's sticking on Si(001) and Ge(001), with zero-point terms added and the lowest of our mechanisms for each, r²SCAN+rVV10 was off by 0.33 eV on average (98% of their mean size), and too low in each. On the same structures the error was 0.26 eV (77%) in HSE06-D3(BJ), 0.21 eV (62%) in rev-vdW-DF2, 0.19 eV (57%) in RPBE. An apparent activation energy of sticking is only a rough measure of the saddle's energy from the gas. RPBE has no dispersion term, so can put a state that dispersion binds, as it does a large adsorbed molecule, far too high. The methods' agreement is therefore also counted without it. A value “on a cluster” is a hybrid's on the slab, corrected to the named method on a cluster that is cut from it, and so isn't independent of that hybrid's."], "members": [{"member": "at the two atoms of one dimer (bare Ge and bare Ge)", "r²SCAN+rVV10": 0.03, "CCSD(T) on a cluster": 0.25, "HSE06-D3(BJ)": 0.22, "rev-vdW-DF2": 0.2, "RPBE": 0.56, "ωB97M-V": 0.2}, {"member": "at the two atoms of one dimer (bare Si and bare Ge)", "r²SCAN+rVV10": -0.47, "CCSD(T) on a cluster": -0.28, "HSE06-D3(BJ)": -0.31, "rev-vdW-DF2": -0.3, "RPBE": 0.09, "ωB97M-V": -0.36}, {"member": "at the two atoms of one dimer (bare Si and bare Si)", "r²SCAN+rVV10": -0.57, "CCSD(T) on a cluster": -0.31, "HSE06-D3(BJ)": -0.46, "rev-vdW-DF2": -0.45, "RPBE": -0.09, "ωB97M-V on a cluster": -0.44}], "agreement": {"margin": 0.03, "all methods but CCSD(T) on a cluster and RPBE and ωB97M-V on a cluster": {"on_each_member's_sign": {"agree": 2, "disagree": 0, "too_close_to_tell": 1}, "on_each_pair's_order": {"agree": 3, "disagree": 0}}, "all methods": {"on_each_member's_sign": {"agree": 1, "disagree": 1, "too_close_to_tell": 1}, "on_each_pair's_order": {"agree": 2, "disagree": 0, "too_close_to_tell": 1}}, "HSE06-D3(BJ) against r²SCAN+rVV10": {"on_each_member's_sign": {"agree": 2, "disagree": 0, "too_close_to_tell": 1}, "on_each_pair's_order": {"agree": 3, "disagree": 0}, "mean_difference": 0.153, "mean_absolute_difference_as_percent_of_the_mean_size": 43.0, "mean_absolute_difference_in_changes_between_members_as_percent_of_their_mean_size": 13.3}, "rev-vdW-DF2 against r²SCAN+rVV10": {"on_each_member's_sign": {"agree": 2, "disagree": 0, "too_close_to_tell": 1}, "on_each_pair's_order": {"agree": 3, "disagree": 0}, "mean_difference": 0.153, "mean_absolute_difference_as_percent_of_the_mean_size": 43.0, "mean_absolute_difference_in_changes_between_members_as_percent_of_their_mean_size": 8.3}, "ωB97M-V against r²SCAN+rVV10": {"on_each_member's_sign": {"agree": 1, "disagree": 0, "too_close_to_tell": 1}, "on_each_pair's_order": {"agree": 1, "disagree": 0}, "mean_difference": 0.14, "mean_absolute_difference_as_percent_of_the_mean_size": 56.0, "mean_absolute_difference_in_changes_between_members_as_percent_of_their_mean_size": 12.0}, "CCSD(T) on a cluster against r²SCAN+rVV10": {"on_each_member's_sign": {"agree": 2, "disagree": 0, "too_close_to_tell": 1}, "on_each_pair's_order": {"agree": 2, "disagree": 0, "too_close_to_tell": 1}, "mean_difference": 0.223, "mean_absolute_difference_as_percent_of_the_mean_size": 62.6, "mean_absolute_difference_in_changes_between_members_as_percent_of_their_mean_size": 11.7}, "RPBE against r²SCAN+rVV10": {"on_each_member's_sign": {"agree": 1, "disagree": 1, "too_close_to_tell": 1}, "on_each_pair's_order": {"agree": 3, "disagree": 0}, "mean_difference": 0.523, "mean_absolute_difference_as_percent_of_the_mean_size": 146.7, "mean_absolute_difference_in_changes_between_members_as_percent_of_their_mean_size": 13.3}}}, {"quantity": "the adsorption energy, in eV", "methods_and_checks": ["Plane-wave PAW DFT on slabs in the DFT code, with no zero-point terms. A learned potential proposed the structures, r²SCAN+rVV10 converged them, and any other method is a single point on those. This sort of step missed our check against measurements. Against 3 measured activation energies of hydrides' and HCl's sticking on Si(001) and Ge(001), with zero-point terms added and the lowest of our mechanisms for each, r²SCAN+rVV10 was off by 0.33 eV on average (98% of their mean size), and too low in each. On the same structures the error was 0.26 eV (77%) in HSE06-D3(BJ), 0.21 eV (62%) in rev-vdW-DF2, 0.19 eV (57%) in RPBE. An apparent activation energy of sticking is only a rough measure of the saddle's energy from the gas. RPBE has no dispersion term, so can put a state that dispersion binds, as it does a large adsorbed molecule, far too high. The methods' agreement is therefore also counted without it. A value “on a cluster” is a hybrid's on the slab, corrected to the named method on a cluster that is cut from it, and so isn't independent of that hybrid's."], "members": [{"member": "at the two atoms of one dimer (bare Ge and bare Ge)", "r²SCAN+rVV10": -0.63, "CCSD(T) on a cluster": -0.56, "HSE06-D3(BJ)": -0.58, "rev-vdW-DF2": -0.51, "RPBE": -0.23, "ωB97M-V": -0.68}, {"member": "at the two atoms of one dimer (bare Si and bare Ge)", "r²SCAN+rVV10": -0.8, "CCSD(T) on a cluster": -0.76, "HSE06-D3(BJ)": -0.75, "rev-vdW-DF2": -0.67, "RPBE": -0.34, "ωB97M-V": -0.88}, {"member": "at the two atoms of one dimer (bare Si and bare Si)", "r²SCAN+rVV10": -0.78, "CCSD(T) on a cluster": -0.67, "HSE06-D3(BJ)": -0.75, "rev-vdW-DF2": -0.67, "RPBE": -0.35, "ωB97M-V on a cluster": -0.82}], "agreement": {"margin": 0.03, "all methods but CCSD(T) on a cluster and RPBE and ωB97M-V on a cluster": {"on_each_member's_sign": {"agree": 3, "disagree": 0}, "on_each_pair's_order": {"agree": 2, "disagree": 0, "too_close_to_tell": 1}}, "all methods": {"on_each_member's_sign": {"agree": 3, "disagree": 0}, "on_each_pair's_order": {"agree": 2, "disagree": 0, "too_close_to_tell": 1}}, "HSE06-D3(BJ) against r²SCAN+rVV10": {"on_each_member's_sign": {"agree": 3, "disagree": 0}, "on_each_pair's_order": {"agree": 2, "disagree": 0, "too_close_to_tell": 1}, "mean_difference": 0.0433, "mean_absolute_difference_as_percent_of_the_mean_size": 5.9, "mean_absolute_difference_in_changes_between_members_as_percent_of_their_mean_size": 11.8}, "rev-vdW-DF2 against r²SCAN+rVV10": {"on_each_member's_sign": {"agree": 3, "disagree": 0}, "on_each_pair's_order": {"agree": 2, "disagree": 0, "too_close_to_tell": 1}, "mean_difference": 0.12, "mean_absolute_difference_as_percent_of_the_mean_size": 16.3, "mean_absolute_difference_in_changes_between_members_as_percent_of_their_mean_size": 11.8}, "ωB97M-V against r²SCAN+rVV10": {"on_each_member's_sign": {"agree": 2, "disagree": 0}, "on_each_pair's_order": {"agree": 1, "disagree": 0}, "mean_difference": -0.065, "mean_absolute_difference_as_percent_of_the_mean_size": 9.1, "mean_absolute_difference_in_changes_between_members_as_percent_of_their_mean_size": 17.6}, "CCSD(T) on a cluster against r²SCAN+rVV10": {"on_each_member's_sign": {"agree": 3, "disagree": 0}, "on_each_pair's_order": {"agree": 2, "disagree": 0, "too_close_to_tell": 1}, "mean_difference": 0.0733, "mean_absolute_difference_as_percent_of_the_mean_size": 10.0, "mean_absolute_difference_in_changes_between_members_as_percent_of_their_mean_size": 41.2}, "RPBE against r²SCAN+rVV10": {"on_each_member's_sign": {"agree": 3, "disagree": 0}, "on_each_pair's_order": {"agree": 2, "disagree": 0, "too_close_to_tell": 1}, "mean_difference": 0.43, "mean_absolute_difference_as_percent_of_the_mean_size": 58.4, "mean_absolute_difference_in_changes_between_members_as_percent_of_their_mean_size": 35.3}}}, {"quantity": "the reaction energy, in eV", "methods_and_checks": ["Plane-wave PAW DFT on slabs in the DFT code, with no zero-point terms. A learned potential proposed the structures, r²SCAN+rVV10 converged them, and any other method is a single point on those. This sort of step missed our check against measurements. Against 3 measured activation energies of hydrides' and HCl's sticking on Si(001) and Ge(001), with zero-point terms added and the lowest of our mechanisms for each, r²SCAN+rVV10 was off by 0.33 eV on average (98% of their mean size), and too low in each. On the same structures the error was 0.26 eV (77%) in HSE06-D3(BJ), 0.21 eV (62%) in rev-vdW-DF2, 0.19 eV (57%) in RPBE. An apparent activation energy of sticking is only a rough measure of the saddle's energy from the gas. RPBE has no dispersion term, so can put a state that dispersion binds, as it does a large adsorbed molecule, far too high. The methods' agreement is therefore also counted without it. A value “on a cluster” is a hybrid's on the slab, corrected to the named method on a cluster that is cut from it, and so isn't independent of that hybrid's."], "members": [{"member": "at the two atoms of one dimer (bare Ge and bare Ge)", "r²SCAN+rVV10": -1.52, "CCSD(T) on a cluster": -1.49, "HSE06-D3(BJ)": -1.39, "rev-vdW-DF2": -1.18, "RPBE": -0.9, "ωB97M-V": -1.57}, {"member": "at the two atoms of one dimer (bare Si and bare Ge)", "r²SCAN+rVV10": -2.44, "CCSD(T) on a cluster": -2.43, "HSE06-D3(BJ)": -2.29, "rev-vdW-DF2": -2.09, "RPBE": -1.77, "ωB97M-V": -2.52}, {"member": "at the two atoms of one dimer (bare Si and bare Si)", "r²SCAN+rVV10": -2.81, "CCSD(T) on a cluster": -2.71, "HSE06-D3(BJ)": -2.65, "rev-vdW-DF2": -2.54, "RPBE": -2.22, "ωB97M-V on a cluster": -2.83}], "agreement": {"margin": 0.03, "all methods but CCSD(T) on a cluster and RPBE and ωB97M-V on a cluster": {"on_each_member's_sign": {"agree": 3, "disagree": 0}, "on_each_pair's_order": {"agree": 3, "disagree": 0}}, "all methods": {"on_each_member's_sign": {"agree": 3, "disagree": 0}, "on_each_pair's_order": {"agree": 3, "disagree": 0}}, "HSE06-D3(BJ) against r²SCAN+rVV10": {"on_each_member's_sign": {"agree": 3, "disagree": 0}, "on_each_pair's_order": {"agree": 3, "disagree": 0}, "mean_difference": 0.147, "mean_absolute_difference_as_percent_of_the_mean_size": 6.5, "mean_absolute_difference_in_changes_between_members_as_percent_of_their_mean_size": 2.3}, "rev-vdW-DF2 against r²SCAN+rVV10": {"on_each_member's_sign": {"agree": 3, "disagree": 0}, "on_each_pair's_order": {"agree": 3, "disagree": 0}, "mean_difference": 0.32, "mean_absolute_difference_as_percent_of_the_mean_size": 14.2, "mean_absolute_difference_in_changes_between_members_as_percent_of_their_mean_size": 6.2}, "ωB97M-V against r²SCAN+rVV10": {"on_each_member's_sign": {"agree": 2, "disagree": 0}, "on_each_pair's_order": {"agree": 1, "disagree": 0}, "mean_difference": -0.065, "mean_absolute_difference_as_percent_of_the_mean_size": 3.3, "mean_absolute_difference_in_changes_between_members_as_percent_of_their_mean_size": 3.3}, "CCSD(T) on a cluster against r²SCAN+rVV10": {"on_each_member's_sign": {"agree": 3, "disagree": 0}, "on_each_pair's_order": {"agree": 3, "disagree": 0}, "mean_difference": 0.0467, "mean_absolute_difference_as_percent_of_the_mean_size": 2.1, "mean_absolute_difference_in_changes_between_members_as_percent_of_their_mean_size": 7.0}, "RPBE against r²SCAN+rVV10": {"on_each_member's_sign": {"agree": 3, "disagree": 0}, "on_each_pair's_order": {"agree": 3, "disagree": 0}, "mean_difference": 0.627, "mean_absolute_difference_as_percent_of_the_mean_size": 27.8, "mean_absolute_difference_in_changes_between_members_as_percent_of_their_mean_size": 6.2}}}]}